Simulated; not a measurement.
{"property": "capture of carriers at a defect's level", "host": "Hf₀.₅Zr₀.₅O₂ in hafnia's polar orthorhombic form, with Hf and Zr in alternate (001) planes", "formula": "HfZrO4", "space_group": "Pc", "defect": "F on a site of O next to La on a site of Zr", "symbol": "F_O–La_Zr", "level": "(+1/0)", "lies_on": "site 2 of O's 4 kinds (2 Hf and 1 Zr at a mean 2.11 Å in the crystal)", "series": ["Capture at the levels of F_O–La_Zr in Hf₀.₅Zr₀.₅O₂ in hafnia's polar orthorhombic form, with Hf and Zr in alternate (001) planes", "Capture at the (+1/0) level of F_O in Hf₀.₅Zr₀.₅O₂ in hafnia's polar orthorhombic form, with Hf and Zr in alternate (001) planes, alone and with a neighbouring defect", "Capture at the (+1/0) level of La_Zr in Hf₀.₅Zr₀.₅O₂ in hafnia's polar orthorhombic form, with Hf and Zr in alternate (001) planes, alone and with a neighbouring defect"], "method": "Every value is calculated by DFT, and not measured, in our plane-wave PAW DFT code. Each is under its method's name: the screened hybrid HSE06; DD-r²SCAN, which is r²SCAN with a share of 1/ε∞ = 0.205 of unscreened exact exchange; the middle-range hybrid HISS; or plain r²SCAN, whose gap is too narrow. The cell has 144 sites, on r²SCAN's lattice, with one mean-value k-point and smooth cutoffs centred on 510 eV (HSE06 and HISS) and 570 eV (DD-r²SCAN and r²SCAN). Each charge's start came from a search of many sites, shapes and spins in r²SCAN and HSE06, on an earlier build. HSE06 relaxed those starts. To find two states that a downhill path joins, one charge's structure is then given the other charge and relaxed. Each method relaxed both states at those spins, and followed each along the line through the minima, with closed shells kept unpolarised. Lower electronic states were searched for at both minima's structures, and not at the other points. The points take a looser SCF tolerance than the default, which moved a test's energy by under 0.2 meV. Where the carrier leaves its orbital on the defect, the difference of the two curves is extended as a straight line. Levels have Kumagai and Oba's correction (Phys. Rev. B 89, 195205), and count from that method's own band edges. The ions beyond the cell are added, as a second vibration that a point charge displaces, to the relaxation energies, Huang–Rhys factors, light, barriers and cross-sections. Cross-sections follow Alkauskas, Yan and Van de Walle (Phys. Rev. B 90, 075202), on each method's anharmonic curves. All take HSE06's electron–phonon coupling with the bands within 26 meV of the edge, uncorrected for the cell's charge, and a point charge's Sommerfeld factor at HSE06's harmonic mean mass. That analysis is by our own code. There is no spin–orbit coupling, dispersion term, vibrational entropy or narrowing of the gap by vibrations.", "lab_check": {"result": "This kind missed most of the marks that were set before it was compared with measurements. Only its levels passed. The figures are HSE06's, mostly for Si, Ge and GaN, and no gate oxide or silicon nitride was checked.", "levels": "Passed in HSE06 and DD-r²SCAN, and missed in the other two. 55 of 57 were found, and missed by 0.13 eV on average (10% of the gap), and by up to 0.67. DD-r²SCAN's missed by 0.13, HISS's by 0.18 and r²SCAN's by 0.28. Differences within a host missed by 0.14 eV, which is 90% of their mean size, though those over 0.2 eV had the right sign in 93% of pairs. The only three in oxides (Ga₂O₃ and ZnO) were all about 0.4 eV too shallow (34 to 71% of their depth). HSE06's gaps of GaN and AlN are 8% too narrow, and the other hybrids' 5 to 16% too wide. Oxides' gaps may be further off.", "relaxation_energies": "Missed. 20 were too large by 0.17 eV on average (53% of the measured mean), as an offset and not a factor, and the other hybrids' were larger still. In GaN about 0.07 eV of that comes from how the measured ones are defined. Changes within a host were good to 28%, and those over 0.1 eV had the right sign in 96% of pairs. Ten phonon energies were 37% too low, largely as they leave out the ions beyond the cell.", "light": "Missed. All 16 energies were too low, by 0.45 eV on average (17%; DD-r²SCAN's missed by 12% and HISS's by 11%) and by up to 1.3 in ZnO, though changes over 0.2 eV within a host all had the right sign. Ten widths in GaN were within 11% on average, but their order was unreliable.", "cross_sections": "Missed badly. 30 of 44 got a value. The 16 that release under three times their relaxation energy were off by a median factor of 10, and by up to 10⁵. The other 14 were off by a median factor of about 6,000, and by up to 10¹⁰ or more, nearly all too low, as were all 7 at attractive centres.", "barriers": "Missed. The cross-sections' own had a value for only 11, which missed by 0.02 eV on average, or as much as their size. Of the 16 classical barriers on the curves, 8 were under 0.1 eV, and the rest were 0.12 to 2.3 eV. So a high barrier or a small cross-section here doesn't show that the real capture is slow."}, "known_error": "A random sample, of 69 levels of 25 defects, was repeated in HSE06 in a cell about twice as large, at one k-point. In gaps over 2 eV the levels moved by 0.3% of the gap on average, the relaxation energies by 1.5% of their mean and the barriers by 5% of theirs. In narrower gaps those were 1.3%, 7% and 27%, the last mostly in a few cases. Cross-sections typically moved under twofold, but at worst by over 10⁵ (in Ge). By the later, fuller set of those repeats, about one in nine distances between the minima, and one in seven Huang–Rhys factors, moved by 10% or more. Searching 26 crossings in all coordinates changed their barriers by about 20% of their mean, and lowered 5 by over 0.1 eV. In a small cell, VASP's HSE06 repeated 172 sums of the two relaxation energies to 0.3% of their mean in the wider gaps, and to 0.5% in the narrower. In one more it ended in another electronic state, and was 55% higher. A barrier that rests on an extended curve is rough. Searching 61 defects again, with three times the random moves, found a lower state at 7 of their 183 stable charges (4%).", "definitions": "Q is the mass-weighted distance along the straight line from the higher charge's minimum (x = 0) to the lower's (x = 1). A charge's relaxation energy is its energy at the other's structure above its own minimum. Its phonon energy is from the cell's curvature along Q about that minimum, and its Huang–Rhys factor counts the phonons in its relaxation. A barrier on the curves is the least classical energy at which the two states meet, with the carrier at its band's edge. Tunnelling or a crossing off the line can make a real activation energy far lower, and a repulsive centre's field adds to it. Marcus's is (released − λ)²/4λ, for the mean relaxation energy λ, where the two are within twofold. A capture is inverted if it releases more than the final charge's relaxation energy. Light's energies are vertical ones, between the level and that band's edge. They're given where they lie in the gap and both charges keep the carrier on the defect, and don't show that it glows. A width is at half height, for a Gaussian. It takes one vibration along the line for all those in the cell, and so is narrower than they would give wherever soft and stiff ones both take part. A cross-section is for direct capture by many phonons alone, into one final structure, and is the coefficient over √(3kT/m), with the density-of-states mass. It leaves out capture through excited or hydrogen-like states, other vibrations, Auger capture and light, so a real one can be far larger. The carrier is taken to be in its band, though many oxides trap holes by themselves. A host's atom between the sites, with an empty site beside it, has sometimes just swung aside by about 1 Å, with its bonds whole. A small v is a vacancy.", "notes_with_values_in_HSE06_unless_they_name_another_method": ["In this host HSE06 traps a hole with no defect, about 0.35 eV from its band's edge. So a defect binds one only by as much as its level is deeper than that.", "Some of these results are doubtful; see the notes after them."], "band_gap_eV": {"HSE06": 5.62, "DD-r²SCAN": 6.33, "HISS": 6.49, "r²SCAN": 4.47}, "level_above_valence_band_eV": {"HSE06": 0.63, "DD-r²SCAN": 0.99, "HISS": 1.05, "r²SCAN": 0.03}, "distance_between_the_minima_u½Å": {"HSE06": 2.86, "DD-r²SCAN": 2.86, "HISS": 2.91, "r²SCAN": 2.51}, "longest_move_of_an_atom_Å": {"HSE06": 0.21, "DD-r²SCAN": 0.21, "HISS": 0.22, "r²SCAN": 0.17}, "part_of_each_relaxation_energy_from_ions_beyond_the_cell_eV": 0.29, "states": [{"charge": 1, "net_spin_μB": 1, "structure_in_HSE06": "One F lies on a 3-fold site of O, with 2 Hf at 2.11 to 2.19 Å, 1 La at 2.47 Å and 4 O at 2.59 to 2.64 Å. One La lies on a 7-fold site of Zr, with 7 O at 2.29 to 2.93 Å and 1 F at 2.47 Å. Those two atoms are 2.47 Å apart.", "relaxation_is_a_rough_one_from_an_extended_curve_in": "HSE06, DD-r²SCAN and r²SCAN", "relaxation_energy_eV": {"HSE06": 1.09, "DD-r²SCAN": 1.18, "HISS": 1.3, "r²SCAN": 0.74}, "phonon_energy_meV": {"HSE06": 32, "DD-r²SCAN": 33, "HISS": 35, "r²SCAN": 26}, "Huang_Rhys_factor": {"HSE06": 28.0, "DD-r²SCAN": 30.0, "HISS": 32.0, "r²SCAN": 21.0}}, {"charge": 0, "net_spin_μB": 0, "structure_in_HSE06": "One F lies on a 3-fold site of O, with 2 Hf at 2.11 to 2.19 Å, 1 La at 2.48 Å and 4 O at 2.60 to 2.64 Å. One La lies on a 7-fold site of Zr, with 7 O at 2.21 to 2.98 Å and 1 F at 2.48 Å. Those two atoms are 2.48 Å apart.", "relaxation_energy_eV": {"HSE06": 1.56, "DD-r²SCAN": 1.61, "HISS": 1.73, "r²SCAN": 1.18}, "phonon_energy_meV": {"HSE06": 35, "DD-r²SCAN": 36, "HISS": 37, "r²SCAN": 34}, "Huang_Rhys_factor": {"HSE06": 40.0, "DD-r²SCAN": 40.0, "HISS": 43.0, "r²SCAN": 30.0}}], "electron_capture": {"reaction": "F_O–La_Zr(+1) + e⁻ → F_O–La_Zr(0)", "centre": "attractive", "energy_released_eV": {"HSE06": 4.99, "DD-r²SCAN": 5.34, "HISS": 5.44, "r²SCAN": 4.43}, "Marcus's_barrier_eV": {"HSE06": "over 2.5", "DD-r²SCAN": "over 2.5", "HISS": "over 2.5", "r²SCAN": "over 2.5"}, "emitted_light_eV": {"HSE06": 3.42, "DD-r²SCAN": 3.73, "HISS": 3.71, "r²SCAN": 3.25}, "its_width_at_0_K_eV": {"HSE06": 0.66, "DD-r²SCAN": 0.67, "HISS": 0.69, "r²SCAN": 0.6}, "doubts_on_the_cross_section": "In HSE06 the capture releases over three times its relaxation energy, where one vibration gives far too little, and other routes usually take over. An attractive centre often captures much faster through its hydrogen-like states.", "direct_multiphonon_cross_section_at_300_K_cm²": {"HSE06": "under 1e-24", "DD-r²SCAN": "under 1e-24", "HISS": "under 1e-24", "r²SCAN": "under 1e-24"}, "in_HSE06": {"coupling_eV_per_u½Å": 0.015, "coupling_taken_at": "F_O–La_Zr(+1)", "Sommerfeld_factor_at_300_K": 9.2}}, "hole_capture": {"reaction": "F_O–La_Zr(0) + h⁺ → F_O–La_Zr(+1)", "centre": "neutral", "energy_released_eV": {"HSE06": 0.63, "DD-r²SCAN": 0.99, "HISS": 1.05, "r²SCAN": 0.03}, "barrier_rests_on_an_extended_curve_in": "HSE06, DD-r²SCAN and r²SCAN", "barrier_on_the_curves_eV": {"HSE06": 0.06, "DD-r²SCAN": 0.01, "HISS": 0.02}, "Marcus's_barrier_eV": {"HSE06": 0.09, "DD-r²SCAN": 0.03, "HISS": 0.03, "r²SCAN": 0.22}, "absorbed_light_that_frees_the_carrier_eV": {"HSE06": 2.2, "DD-r²SCAN": 2.61, "HISS": 2.79, "r²SCAN": 1.21}, "direct_multiphonon_cross_section_at_300_K_cm²": {"HSE06": 1.9e-15, "DD-r²SCAN": 1.2e-14, "HISS": 9.6e-15, "r²SCAN": 1.1e-17}, "its_range_among_the_hybrids_in_decades": 0.8, "in_HSE06": {"coupling_eV_per_u½Å": 0.025, "coupling_taken_at": "F_O–La_Zr(+1)", "Sommerfeld_factor_at_300_K": 1.0, "coefficient_at_300_K_cm³_per_s": 1.4e-08, "cross_section_cm²": {"150 K": 1.6e-15, "450 K": 2.1e-15}, "its_activation_energy_near_300_K_eV": 0.01}}, "agreement_between_methods": {"the_level_lies": {"in the gap's lower half": "HSE06, DD-r²SCAN, HISS and r²SCAN"}, "the_lower_barrier_on_the_curves_is": {"the hole's": "HSE06, DD-r²SCAN, HISS and r²SCAN"}, "the_electron's_capture_is": {"inverted": "HSE06, DD-r²SCAN, HISS and r²SCAN"}, "the_hole's_capture_is": {"not inverted": "HSE06, DD-r²SCAN, HISS and r²SCAN"}, "range_of_λ_among_the_hybrids_as_percent_of_its_mean": 13}, "atoms_in_HSE06": {"orbital_that_takes_the_carrier": "By Löwdin's projections at x = 0.5 and one k-point, which can make like atoms differ, it has 42% on O2 (mostly p), 30% on O11 (mostly p) and 6% on La1 (mostly p), and 10% on the half of the atoms that is furthest from the defect.", "bonds_and_near_distances_that_change_most_Å_from_+1_to_0": ["O2–O11 2.07 → 2.39", "Zr1–O12 3.000 → 3.225", "Hf4–O11 2.198 → 2.070", "O2–La1 2.315 → 2.211", "Hf3–O14 2.152 → 2.241", "Zr1–O15 2.048 → 2.128", "Hf3–O2 2.093 → 2.019"], "columns": "atom | place at x = 0, in Å from the defect's middle | move to x = 1, in Å | moments at x = 0 and 1, in μB | Bader charges likewise", "nearest_atoms": ["F1 | -0.37 -0.49 1.07 | 0.00 0.01 0.01 | 0.00 0.00 | -0.82 -0.82", "La1 | 0.37 0.49 -1.07 | -0.01 0.04 0.01 | 0.05 0.00 | 2.22 2.20", "Hf1 | 0.66 -2.26 1.57 | 0.00 0.01 -0.02 | 0.00 0.00 | 2.79 2.78", "Hf2 | -2.18 0.65 1.58 | 0.00 0.01 0.00 | 0.00 0.00 | 2.78 2.78", "O1 | 1.72 1.70 0.33 | 0.01 0.01 0.02 | 0.00 0.00 | -1.38 -1.38", "O2 | 1.14 -1.57 -1.80 | 0.02 0.20 -0.05 | 0.49 0.00 | -1.04 -1.35", "O3 | -1.62 -0.50 -1.84 | -0.03 0.01 0.00 | 0.00 0.00 | -1.35 -1.35", "O4 | 1.93 1.70 -2.38 | 0.02 0.03 0.00 | 0.00 0.00 | -1.38 -1.38", "O5 | -0.90 2.04 -2.37 | -0.02 0.03 -0.01 | 0.00 0.00 | -1.39 -1.39", "O6 | -1.06 1.90 0.31 | -0.03 0.04 0.02 | 0.01 0.00 | -1.37 -1.38", "O7 | -1.57 -0.38 3.38 | -0.01 0.00 0.00 | 0.00 0.00 | -1.36 -1.36", "O8 | 2.17 -1.02 0.69 | 0.01 -0.01 0.00 | 0.00 0.00 | -1.40 -1.40", "O9 | -2.93 -1.07 0.77 | 0.00 0.00 0.00 | 0.00 0.00 | -1.38 -1.39", "O10 | -0.97 -3.04 0.24 | 0.01 0.00 0.00 | 0.00 0.00 | -1.40 -1.40", "Zr1 | 3.01 -2.12 -0.97 | -0.13 -0.04 -0.11 | 0.00 0.00 | 2.74 2.74", "Hf3 | 0.52 -2.17 -3.71 | 0.06 0.01 0.09 | 0.00 0.00 | 2.76 2.77", "O11 | 1.83 -3.47 -2.27 | 0.01 -0.15 -0.06 | 0.38 0.00 | -1.14 -1.38", "O12 | 4.86 -0.48 0.72 | 0.03 0.04 0.04 | 0.00 0.00 | -1.39 -1.38", "O13 | -2.97 3.96 0.80 | -0.01 0.01 -0.01 | 0.00 0.00 | -1.38 -1.38", "O14 | -1.03 -3.11 -4.87 | 0.00 -0.01 0.02 | 0.00 0.00 | -1.39 -1.39", "O15 | 4.29 -3.13 0.27 | -0.03 0.02 -0.03 | 0.00 0.00 | -1.38 -1.39", "Hf4 | 3.25 -4.49 -3.60 | -0.02 0.00 0.00 | 0.02 0.00 | 2.78 2.77"]}, "curves_in_HSE06": {"columns": "x | Q in u½Å | the cell's energy in eV above its own minimum, of F_O–La_Zr(+1) | of F_O–La_Zr(0). Brackets mark a point that the curve leaves out, as one charge's electrons are changing their state there or before it, and a dash one that wasn't obtained.", "points": ["-1.42 | -4.06 | 2.617 | (7.872)", "-1.07 | -3.07 | 1.420 | 5.841", "-0.73 | -2.09 | 0.621 | 4.002", "-0.39 | -1.10 | 0.163 | 2.512", "0.00 | 0.00 | 0.000 | 1.278", "0.25 | 0.72 | 0.061 | 0.709", "0.75 | 2.15 | 0.467 | 0.077", "1.00 | 2.86 | (0.710) | 0.000", "1.34 | 3.82 | (0.845) | 0.137", "1.70 | 4.88 | – | 0.598", "2.08 | 5.95 | – | 1.400", "2.47 | 7.07 | – | 2.601"]}, "host_crystal": {"primitive_cell_Å": ["0.0000 5.0511 0.0000", "-0.0077 0.0000 5.0781", "5.2654 0.0000 -0.0080"], "supercell_matrix": [[-2, 1, -1], [1, -2, -1], [-1, -2, 1]], "nearest_image_Å": 12.5, "means_over_directions_in_r²SCAN": {"optical_permittivity": 4.88, "static_permittivity": 23.6, "mean_longitudinal_optical_phonon_meV": 83}, "masses_of_one_band_and_valley_in_HSE06": {"electron": {"density_of_states": 1.8, "harmonic_mean": 1.8}, "hole": {"density_of_states": 2.5, "harmonic_mean": 1.7}}}, "notes_on_the_results": {"notes_with_values_in_HSE06_unless_they_name_another_method": ["The search for starts, in HSE06 or r²SCAN, met a state a little under its own lowest F_O–La_Zr(+1), at this charge or another, in which the host had rearranged further or another defect had formed. That state wasn't taken as a start.", "This F_O–La_Zr(0) lies 0.03 eV above the lowest that was found at that charge, which lies on site 1 of O's 4 kinds (1 Hf and 2 Zr at a mean 2.11 Å in the crystal). The level between the two charges' lowest states, which needs a change of site, is at 0.60 eV from the valence band's edge.", "With no defect, this host traps two holes in HSE06 as an O–O bond, and this level is little deeper than that, if at all. "]}, "run_times": ["HSE06 relaxation and search for lower electronic states in our DFT code, 3 runs (144 atoms): 27 to 46 s each on one H100.", "HSE06 in our DFT code: both charges' relaxations, the points of both curves, and the searches for lower electronic states (144 atoms): 234 s on one H100.", "HSE06 relaxation of the perfect supercell, and band edges in the primitive cell, in our DFT code (144 atoms): 24 s on one H200.", "HSE06 electron–phonon couplings with the band edges in our DFT code (144 atoms): 138 s on one H100.", "DD-r²SCAN in our DFT code: both charges' relaxations, the points of both curves, and the searches for lower electronic states (144 atoms): 332 s on one H100.", "DD-r²SCAN relaxation of the perfect supercell, and band edges in the primitive cell, in our DFT code (144 atoms): 31 s on one H200.", "HISS in our DFT code: both charges' relaxations, the points of both curves, and the searches for lower electronic states (144 atoms): 332 s on one H100.", "HISS relaxation of the perfect supercell, and band edges in the primitive cell, in our DFT code (144 atoms): 34 s on one H200.", "r²SCAN in our DFT code: both charges' relaxations, the points of both curves, and the searches for lower electronic states (144 atoms): 1,373 s on 32 vCPUs (AMD EPYC 9755).", "r²SCAN relaxation of the perfect supercell, and band edges in the primitive cell, in our DFT code (144 atoms): 30 s on 32 vCPUs (AMD EPYC)."]}